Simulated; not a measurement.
{"formula": "KMgCl3", "space_group": "P4/mbm", "property": "infrared spectrum", "method": {"name": "r²SCAN, from the harmonic vibrations at Γ and the Born charges", "program": "dft", "known_error": "In our tests of r²SCAN on 200 measured infrared and Raman lines of 41 crystals, half of the frequencies were within 1.6% and nine in ten within 7%, soft ones worst, but no intensity was compared with a measurement."}, "notes": ["Only a few kinds of bond are examined in naming a mode's motion, so it may also stretch others.", "The lines are at their harmonic, transverse frequencies. Stability away from Γ wasn't calculated. Intensities are areas, averaged over directions and for a mole of the formula as it's written. A relative one has the largest as 100, and is null where symmetry forbids the line. Brackets give the direction of the field that is absorbed. Only the main shares of the kinetic energy are given.", "The remaining notes are on the crystal's structure and ground state.", "The gap of a halide in r²SCAN is typically 25 to 35% too narrow, by our tests."], "caution": "The crystal's structure or ground state is in some doubt; see the notes after the results.", "values": {"infrared_active_lines": 10, "strongest_line_cm-1": 278, "its_intensity_km_per_mol": 326, "total_intensity_km_per_mol": 1107, "highest_polar_longitudinal_frequency_cm-1": 349, "lines": [{"frequency_cm-1": 47, "symmetry": "Eu (⊥ c)", "relative_intensity": 14, "raman_active": false, "kinetic_energy": "K 84%"}, {"frequency_cm-1": 63, "symmetry": "B1u", "relative_intensity": null, "raman_active": false, "kinetic_energy": "K 57%, Cl 43%"}, {"frequency_cm-1": 87, "symmetry": "A1g", "relative_intensity": null, "raman_active": true, "kinetic_energy": "Cl 100%"}, {"frequency_cm-1": 89, "symmetry": "Eu (⊥ c)", "relative_intensity": 12, "raman_active": false, "kinetic_energy": "Cl 59%, K 37%"}, {"frequency_cm-1": 105, "symmetry": "Eu (⊥ c)", "relative_intensity": 5, "raman_active": false, "kinetic_energy": "Cl 74%, K 26%"}, {"frequency_cm-1": 117, "symmetry": "A2u (∥ c)", "relative_intensity": 6, "raman_active": false, "kinetic_energy": "K 72%"}, {"frequency_cm-1": 122, "symmetry": "Eu (⊥ c)", "relative_intensity": 0, "raman_active": false, "kinetic_energy": "Cl 69%, K 23%"}, {"frequency_cm-1": 125, "symmetry": "Eg", "relative_intensity": null, "raman_active": true, "kinetic_energy": "Cl 100%"}, {"frequency_cm-1": 133, "symmetry": "A1u", "relative_intensity": null, "raman_active": false, "kinetic_energy": "Mg 68%, Cl 32%"}, {"frequency_cm-1": 142, "symmetry": "B1u", "relative_intensity": null, "raman_active": false, "kinetic_energy": "Cl 57%, K 43%"}, {"frequency_cm-1": 149, "symmetry": "A2u (∥ c)", "relative_intensity": 61, "raman_active": false, "kinetic_energy": "Cl 48%, Mg 47%"}, {"frequency_cm-1": 157, "symmetry": "Eu (⊥ c)", "relative_intensity": 63, "raman_active": false, "kinetic_energy": "Cl 57%, Mg 38%"}, {"frequency_cm-1": 171, "symmetry": "B2g", "relative_intensity": null, "raman_active": true, "kinetic_energy": "Cl 100%"}, {"frequency_cm-1": 179, "symmetry": "B1g", "relative_intensity": null, "raman_active": true, "kinetic_energy": "Cl 100%", "motion": "stretches Mg–Cl"}, {"frequency_cm-1": 240, "symmetry": "A1u", "relative_intensity": null, "raman_active": false, "kinetic_energy": "Cl 68%, Mg 32%", "motion": "stretches Mg–Cl"}, {"frequency_cm-1": 249, "symmetry": "A2u (∥ c)", "relative_intensity": 49, "raman_active": false, "kinetic_energy": "Cl 74%, Mg 26%", "motion": "stretches Mg–Cl"}, {"frequency_cm-1": 273, "symmetry": "A2g", "relative_intensity": null, "raman_active": false, "kinetic_energy": "Cl 100%", "motion": "stretches Mg–Cl"}, {"frequency_cm-1": 278, "symmetry": "Eu (⊥ c)", "relative_intensity": 100, "raman_active": false, "kinetic_energy": "Cl 57%, Mg 43%", "motion": "stretches Mg–Cl"}, {"frequency_cm-1": 285, "symmetry": "Eu (⊥ c)", "relative_intensity": 30, "raman_active": false, "kinetic_energy": "Mg 91%", "motion": "stretches Mg–Cl"}]}, "structure": {"cell": {"a": 6.912, "c": 5.058}, "sites": [["K", "2c", 0, 0.5, 0.5], ["Mg", "2a", 0, 0, 0], ["Cl", "2b", 0, 0, 0.5], ["Cl", "4g", 0.2006, 0.7006, 0]], "relaxed_in": "r²SCAN", "starting_structure": "a calculated one from the Materials Cloud three-dimensional crystals database, as copied in the data set Massive Atomic Diversity"}, "ground_state": {"method": "r²SCAN", "program": "dft", "energy_above_hull_meV_per_atom": 13, "magnetic_order": "none"}, "notes_on_the_results": {"notes": ["By symmetry, the optical modes are A1g + B1g + B2g + Eg, seen in Raman spectra alone; 3A2u + 7Eu, seen in infrared spectra alone; and 2A1u + A2g + 2B1u, seen in neither.", "The Born charges, as means over directions and each element's atoms, are 1.22 for K, 2.26 for Mg and −1.16 for Cl. A line's dipole needn't follow from the mean Born charges, since their principal values run from −1.79 to −0.87 for Cl.", "The remaining notes are on the crystal's structure and ground state.", "The crystal lies 13 meV per atom above another structure of this formula, one from Alexandria in space group Pnma."]}, "run_times": {"this_property": ["r²SCAN DFPT Γ-point phonons, permittivity and Born charges with their ground state (10 atoms, 48 k-points, further k-points of its own for the field's response): 19 s on 16 vCPUs (AMD EPYC)."]}}